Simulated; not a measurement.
{"formula": "InSb", "space_group": "F-43m", "property": "the optical frequencies, with the atoms that move in each", "method": {"name": "lattice dynamics at Γ, starting from the crystal as relaxed in r²SCAN+D4", "program": "our DFT code", "run_in": "r²SCAN+D4", "as_run": ["Our DFT code calculated the vibrations at Γ from displacements in r²SCAN+D4, for the relaxed crystal."], "in_general": "The harmonic frequencies at the zone centre of the primitive cell are calculated in the ground state's own method and magnetic order, for a metal or an insulator. They leave out the longitudinal shift, anharmonicity and the rest of the zone, so they can't show that a crystal is stable. Against 15 or more crystals' measurements, r²SCAN's and HSE06's highest frequency was typically 2 or 3% off, more if soft. Our DFT code gives the force constants, or VASP the forces on displaced atoms, from which our own scripts take them. The scripts impose the crystal's symmetry and the acoustic sum rule, and find the modes."}, "notes": ["Our DFT code calculated the vibrations at Γ from displacements in r²SCAN+D4, for the relaxed crystal."], "structure": {"cell": {"a": 6.532}, "sites": [["In", "4a", 0, 0, 0], ["Sb", "4c", 0.25, 0.25, 0.25]], "relaxed_in": "r²SCAN+D4", "starting_structure": "a measured one from the Crystallography Open Database"}, "values": {"lowest_optical_vibration_at_Γ_in_cm⁻¹": 176, "highest_vibration_at_Γ_without_the_longitudinal_shift_in_cm⁻¹": 176}, "notes_on_the_results": {"notes": ["Optical vibrations at Γ in cm⁻¹: 176 (×3). Its kinetic energy is 51% In and 49% Sb. In a polar crystal these are the transverse frequencies.", "Each element's frequency in cm⁻¹, if one of its atoms moved in every primitive cell, all in step, with the other atoms held, as a root mean square over sites and directions: In 127 and Sb 123. The root mean square of all the frequencies at Γ, with the three acoustic ones as zero, is 125 cm⁻¹."]}, "run_times": {"this_calculation": ["Our DFT code, r²SCAN+D4 finite-difference Γ-point phonons with their ground state (2 atoms, 14×14×14 k-mesh): 12 s on 16 vCPUs (Intel Xeon)."]}}